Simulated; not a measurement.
{"material": "Cu(111) on HfO₂(−111) (baddeleyite structure)", "family": "metal films on oxides and halides", "design": {"metal": "Cu(111)", "substrate": "HfO2(-111)"}, "interface": "Cu(111) on HfO₂(−111) (baddeleyite structure)", "metal_structure": "fcc", "model": "A clean film on a clean face, at 0 K. It is strained to a common cell with at least six of its atoms to a layer, and never to a smaller one or a multiple of that, even where the two lattices match, so it usually meets the face at many different sites. The work of adhesion is the work to part them, or twice the metal's surface energy if that is less. The contact angle follows from it by the Young–Dupré equation.", "method": "r²SCAN+rVV10 with PAW at 450 eV, in the DFT code. The learned potential PET-MAD searched for the face's reconstruction and the film's placing, and DFT relaxed the lowest that it found, with the ceramic's lower half held and the film's outer layers rigid. There is no dipole correction. Each material's crystal and surface energy, and an insulator's band edges, were calculated once beforehand, and aren't among this design's timed runs.", "check_against_measurements": {"summary": "The work of adhesion was compared with published wetting, mostly read at second hand (Harding 1970, Ogino 1973, Li 1992, Gladkikh 2015, and others). Nearly all is of liquid drops, whose works were divided by 0.78, the median ratio of the liquids' measured tensions to the calculated surface energies. On 46 pairs, changes were 0.73 J/m² off, against 0.84 for predicting none, but changes of substrate alone were no better than predicting none, and Fe, Co and Ni on silica came out about 1 J/m² too low. So the least change is supported only for a change of metal. A single contact angle, fitted to all pairs, does better, at 0.60. Pairs that reacted in the laboratory were left out, though some are allowed here, such as Ti on MgO. The angle was not scored, and the height and the barrier are unchecked. Three pairs that were found later, on Y₂O₃ and BaTiO₃, were missed by 0.4 to 0.6 J/m², and leave those figures nearly as they are. Only 16 of the listed crystals were compared, so the rest are unchecked, as are films of Sb, Bi and compounds.", "properties": {"work of adhesion": {"bar": "missed, with an error in a change of 0.73 J/m² where at most 0.45 was allowed, and 73% of signs right where 80% were needed", "least_change_taken_as_resolved": "0.8 J/m²"}}, "failed": {"a work of adhesion's change between two substrates": "an error in a change of 0.68 J/m², against a bar of 0.45 and 0.60 for predicting no change"}}, "work_of_adhesion_J_per_m2": 1.03, "work_to_part_J_per_m2": 1.03, "work_to_part_before_sides_relax_J_per_m2": 1.32, "work_to_part_by_PET_MAD_J_per_m2": 0.67, "contact_angle_degrees": 116, "metal_surface_energy_J_per_m2": 1.85, "ceramic_surface_energy_mean_of_both_faces_J_per_m2": 1.49, "first_layer_above_highest_ceramic_atom_angstrom": 1.76, "first_layer_to_nearest_ceramic_atom": {"Cu–O": {"least_angstrom": 1.9, "mean_angstrom": 2.64}, "Cu–Hf": {"least_angstrom": 2.93, "mean_angstrom": 3.21}}, "area_angstrom2": 87.3, "film_principal_strains": [0.0624, -0.0646], "angle_as_laid_between_film_shortest_in_plane_bond_and_face_shortest_repeat_degrees": 18.1, "k_mesh": [4, 2, 1], "electron_barrier_with_HSE06_edges_eV": 2.09, "ceramic_HSE06_gap_on_its_mesh_eV": 5.71, "barrier_range_over_the_middle_atoms_eV": 0.82, "barrier_definition": "The bulk's HSE06 conduction edge, lined up on the electrostatic potential at the slab's middle atoms, less the slab's r²SCAN+rVV10 Fermi level. The range is the span of those atoms' line-ups. That span is between single sites of a thin, relaxed slab, and isn't the mean's error. In 101 test designs the innermost atoms alone moved the mean by at most about 0.25 eV.", "bulk_HSE06_and_r2SCAN_edges_seconds_on_16_CPUs": 60, "structure_relaxed_by_PET_MAD": {"cell_angstrom": [[6.702, 0.0, 0.0], [-0.258, 13.026, 0.0], [0.0, 0.0, 27.713]], "elements": ["O", "O", "O", "O", "O", "O", "Hf", "Hf", "O", "O", "Hf", "Hf", "Hf", "Hf", "O", "O", "Hf", "Hf", "O", "O", "O", "O", "O", "O", "O", "O", "O", "O", "O", "O", "Hf", "Hf", "O", "O", "Hf", "Hf", "Hf", "Hf", "O", "O", "Hf", "Hf", "O", "O", "O", "O", "O", "O", "O", "O", "O", "O", "O", "O", "Hf", "Hf", "O", "O", "Hf", "Hf", "Hf", "Hf", "O", "O", "Hf", "Hf", "O", "O", "O", "O", "O", "O", "Cu", "Cu", "Cu", "Cu", "Cu", "Cu", "Cu", "Cu", "Cu", "Cu", "Cu", "Cu", "Cu", "Cu", "Cu", "Cu", "Cu", "Cu", "Cu", "Cu", "Cu", "Cu", "Cu", "Cu", "Cu", "Cu", "Cu", "Cu", "Cu", "Cu", "Cu", "Cu", "Cu", "Cu", "Cu", "Cu", "Cu", "Cu", "Cu", "Cu", "Cu", "Cu", "Cu", "Cu", "Cu", "Cu", "Cu", "Cu", "Cu", "Cu", "Cu", "Cu", "Cu", "Cu", "Cu", "Cu", "Cu", "Cu", "Cu", "Cu", "Cu", "Cu", "Cu", "Cu"], "positions_angstrom": [[1.703, 1.59, 5.5], [4.925, 8.103, 5.5], [4.651, 2.442, 5.941], [1.171, 8.955, 5.941], [3.186, 5.781, 6.031], [6.408, 12.294, 6.031], [6.648, 1.502, 6.378], [3.168, 8.015, 6.378], [0.093, 3.618, 6.38], [3.315, 10.131, 6.38], [4.805, 4.388, 6.647], [1.325, 10.902, 6.647], [1.404, 5.097, 6.925], [4.626, 11.61, 6.925], [6.168, 5.974, 6.684], [2.688, 12.487, 6.684], [3.057, 1.513, 6.936], [6.279, 8.026, 6.936], [2.854, 3.661, 7.434], [6.076, 10.174, 7.434], [5.052, 0.548, 7.64], [1.572, 7.061, 7.64], [1.117, 1.445, 7.983], [4.339, 7.959, 7.983], [5.04, 4.091, 8.615], [1.56, 10.605, 8.615], [1.119, 4.788, 8.985], [4.341, 11.302, 8.985], [3.332, 1.727, 9.221], [-0.148, 8.24, 9.221], [3.088, 3.913, 9.527], [6.31, 10.426, 9.527], [3.292, 5.942, 9.63], [-0.188, 12.456, 9.63], [4.828, 0.314, 9.787], [1.348, 6.828, 9.787], [1.358, 0.984, 9.957], [4.58, 7.497, 9.957], [6.126, 1.883, 10.117], [2.642, 8.395, 10.118], [6.308, 3.901, 10.228], [2.827, 10.415, 10.227], [6.092, 6.086, 10.542], [2.617, 12.594, 10.551], [1.6, 3.018, 10.806], [4.811, 9.528, 10.803], [4.381, 3.758, 11.154], [0.903, 10.27, 11.141], [1.589, 6.402, 11.797], [4.796, 12.936, 11.797], [1.152, 0.738, 12.134], [4.343, 7.249, 12.155], [6.575, 4.164, 12.352], [3.075, 10.673, 12.363], [6.319, 6.337, 12.686], [2.85, 12.848, 12.704], [3.258, 1.848, 13.0], [6.464, 8.371, 12.968], [1.318, 2.73, 12.89], [4.528, 9.246, 12.892], [4.627, 3.407, 13.135], [1.113, 9.937, 13.124], [2.638, 4.241, 13.385], [5.849, 10.769, 13.279], [2.809, 6.319, 13.4], [6.05, 12.845, 13.367], [6.145, 1.98, 13.607], [2.622, 8.501, 13.66], [4.829, 5.393, 13.829], [1.309, 11.933, 13.824], [0.921, 6.243, 14.236], [4.188, 12.696, 14.278], [8.542, 14.854, 16.051], [12.834, 14.078, 16.102], [10.284, 13.262, 16.056], [9.301, 17.218, 15.988], [6.821, 16.468, 16.115], [11.061, 15.665, 16.142], [7.672, 18.93, 16.097], [11.762, 18.076, 15.893], [8.538, 21.444, 15.855], [12.646, 20.567, 16.036], [10.148, 19.751, 16.199], [9.225, 23.775, 16.145], [6.716, 22.941, 16.139], [10.974, 22.178, 16.09], [7.504, 25.393, 15.916], [11.71, 24.601, 16.041], [9.993, 14.695, 18.112], [7.525, 13.892, 18.098], [11.719, 13.095, 18.103], [10.821, 17.198, 18.063], [8.307, 16.353, 18.111], [12.502, 15.524, 18.158], [9.06, 18.754, 18.125], [6.578, 17.981, 18.069], [9.87, 21.238, 18.124], [7.429, 20.455, 18.048], [11.623, 19.614, 18.115], [10.695, 23.687, 18.122], [8.172, 22.855, 18.122], [12.374, 22.024, 18.15], [8.962, 25.306, 18.082], [6.48, 24.512, 18.069], [11.462, 14.581, 20.157], [8.965, 13.767, 20.157], [6.468, 12.953, 20.157], [12.252, 17.023, 20.157], [9.755, 16.209, 20.157], [7.257, 15.395, 20.157], [10.544, 18.652, 20.157], [8.047, 17.838, 20.157], [11.333, 21.094, 20.157], [8.836, 20.28, 20.157], [6.339, 19.466, 20.157], [12.123, 23.537, 20.157], [9.626, 22.722, 20.157], [7.128, 21.908, 20.157], [10.415, 25.165, 20.157], [7.918, 24.351, 20.157], [8.659, 15.124, 22.213], [12.864, 14.31, 22.213], [10.367, 13.495, 22.213], [9.448, 17.566, 22.213], [6.951, 16.752, 22.213], [11.156, 15.938, 22.213], [7.741, 19.194, 22.213], [11.946, 18.38, 22.213], [8.53, 21.637, 22.213], [12.735, 20.823, 22.213], [10.238, 20.009, 22.213], [9.32, 24.079, 22.213], [6.822, 23.265, 22.213], [11.027, 22.451, 22.213], [7.612, 25.708, 22.213], [11.817, 24.894, 22.213]]}, "structure_relaxed_by_DFT": {"cell_angstrom": [[6.702, 0.0, 0.0], [-0.258, 13.026, 0.0], [0.0, 0.0, 27.713]], "elements": ["O", "O", "O", "O", "O", "O", "Hf", "Hf", "O", "O", "Hf", "Hf", "Hf", "Hf", "O", "O", "Hf", "Hf", "O", "O", "O", "O", "O", "O", "O", "O", "O", "O", "O", "O", "Hf", "Hf", "O", "O", "Hf", "Hf", "Hf", "Hf", "O", "O", "Hf", "Hf", "O", "O", "O", "O", "O", "O", "O", "O", "O", "O", "O", "O", "Hf", "Hf", "O", "O", "Hf", "Hf", "Hf", "Hf", "O", "O", "Hf", "Hf", "O", "O", "O", "O", "O", "O", "Cu", "Cu", "Cu", "Cu", "Cu", "Cu", "Cu", "Cu", "Cu", "Cu", "Cu", "Cu", "Cu", "Cu", "Cu", "Cu", "Cu", "Cu", "Cu", "Cu", "Cu", "Cu", "Cu", "Cu", "Cu", "Cu", "Cu", "Cu", "Cu", "Cu", "Cu", "Cu", "Cu", "Cu", "Cu", "Cu", "Cu", "Cu", "Cu", "Cu", "Cu", "Cu", "Cu", "Cu", "Cu", "Cu", "Cu", "Cu", "Cu", "Cu", "Cu", "Cu", "Cu", "Cu", "Cu", "Cu", "Cu", "Cu", "Cu", "Cu", "Cu", "Cu", "Cu", "Cu"], "positions_angstrom": [[1.703, 1.59, 5.5], [4.925, 8.103, 5.5], [4.651, 2.442, 5.941], [1.171, 8.955, 5.941], [3.186, 5.781, 6.031], [6.408, 12.294, 6.031], [6.648, 1.502, 6.378], [3.168, 8.015, 6.378], [0.093, 3.618, 6.38], [3.315, 10.131, 6.38], [4.805, 4.388, 6.647], [1.325, 10.902, 6.647], [1.404, 5.097, 6.925], [4.626, 11.61, 6.925], [6.168, 5.974, 6.684], [2.688, 12.487, 6.684], [3.057, 1.513, 6.936], [6.279, 8.026, 6.936], [2.854, 3.661, 7.434], [6.076, 10.174, 7.434], [5.052, 0.548, 7.64], [1.572, 7.061, 7.64], [1.117, 1.445, 7.983], [4.339, 7.959, 7.983], [5.04, 4.091, 8.615], [1.56, 10.605, 8.615], [1.119, 4.788, 8.985], [4.341, 11.302, 8.985], [3.332, 1.727, 9.221], [-0.148, 8.24, 9.221], [3.088, 3.913, 9.527], [6.31, 10.426, 9.527], [3.292, 5.942, 9.63], [-0.188, 12.456, 9.63], [4.828, 0.314, 9.787], [1.348, 6.828, 9.787], [1.358, 0.984, 9.957], [4.58, 7.497, 9.957], [6.118, 1.88, 10.102], [2.633, 8.392, 10.102], [6.308, 3.895, 10.236], [2.83, 10.408, 10.235], [6.079, 6.078, 10.513], [2.609, 12.591, 10.527], [1.59, 3.015, 10.784], [4.804, 9.525, 10.777], [4.377, 3.76, 11.136], [0.905, 10.277, 11.12], [1.581, 6.35, 11.755], [4.794, 12.893, 11.763], [1.14, 0.73, 12.113], [4.33, 7.244, 12.127], [6.568, 4.138, 12.344], [3.078, 10.646, 12.353], [6.308, 6.32, 12.664], [2.849, 12.831, 12.691], [3.256, 1.834, 12.926], [6.466, 8.355, 12.874], [1.308, 2.713, 12.904], [4.527, 9.23, 12.917], [4.617, 3.388, 13.132], [1.112, 9.909, 13.112], [2.624, 4.226, 13.349], [5.843, 10.751, 13.246], [2.807, 6.305, 13.368], [6.057, 12.821, 13.34], [6.111, 1.948, 13.568], [2.588, 8.465, 13.608], [4.812, 5.386, 13.784], [1.308, 11.914, 13.78], [0.908, 6.236, 14.18], [4.175, 12.672, 14.237], [8.531, 14.894, 15.979], [12.818, 14.124, 16.005], [10.257, 13.296, 15.988], [9.298, 17.258, 15.945], [6.822, 16.506, 16.042], [11.043, 15.69, 16.097], [7.66, 18.963, 16.029], [11.754, 18.099, 15.882], [8.505, 21.473, 15.825], [12.619, 20.593, 15.983], [10.134, 19.787, 16.128], [9.207, 23.809, 16.079], [6.687, 22.977, 16.067], [10.953, 22.209, 16.016], [7.482, 25.436, 15.888], [11.682, 24.635, 15.98], [9.987, 14.702, 18.051], [7.513, 13.898, 18.022], [11.722, 13.119, 18.025], [10.805, 17.203, 18.026], [8.3, 16.36, 18.048], [12.504, 15.542, 18.084], [9.06, 18.776, 18.049], [6.58, 17.996, 18.01], [9.871, 21.252, 18.065], [7.414, 20.464, 17.987], [11.615, 19.621, 18.042], [10.687, 23.697, 18.052], [8.164, 22.863, 18.048], [12.368, 22.04, 18.086], [8.964, 25.319, 18.017], [6.464, 24.514, 18.013], [11.468, 14.573, 20.085], [8.971, 13.759, 20.085], [6.474, 12.945, 20.085], [12.258, 17.016, 20.085], [9.76, 16.201, 20.085], [7.263, 15.387, 20.085], [10.55, 18.644, 20.085], [8.053, 17.83, 20.085], [11.339, 21.086, 20.085], [8.842, 20.272, 20.085], [6.345, 19.458, 20.085], [12.128, 23.529, 20.085], [9.631, 22.715, 20.085], [7.134, 21.9, 20.085], [10.421, 25.157, 20.085], [7.924, 24.343, 20.085], [8.665, 15.116, 22.14], [12.87, 14.302, 22.14], [10.373, 13.488, 22.14], [9.454, 17.558, 22.14], [6.957, 16.744, 22.14], [11.162, 15.93, 22.14], [7.746, 19.187, 22.14], [11.951, 18.372, 22.14], [8.536, 21.629, 22.14], [12.741, 20.815, 22.14], [10.244, 20.001, 22.14], [9.325, 24.072, 22.14], [6.828, 23.257, 22.14], [11.033, 22.443, 22.14], [7.618, 25.7, 22.14], [11.822, 24.886, 22.14]]}, "run_times": ["search of a film's placings with PET-MAD (136 atoms): 66 s on 16 vCPUs (Intel Xeon).", "r²SCAN+rVV10 relaxation of a slab, 5 runs (64 to 136 atoms): 41 to 650 s each on 16 vCPUs (AMD EPYC, Intel Xeon).", "r²SCAN+rVV10 levels of a slab (136 atoms): 142 s on 16 vCPUs (AMD EPYC)."]}